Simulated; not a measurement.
{"formula": "TaCo2", "space_group": "P6_3/mmc", "property": "surface energy and work function", "of": {"face": "(0 0 0 1)", "terminations": ["3 Co, with Ta at 1.49 Å beneath it as cut", "Ta, with Co at 0.45 Å beneath it as cut"]}, "method": {"name": "r²SCAN on a slab", "program": "dft", "known_error": "In our r²SCAN tests on four faces of Fe and Ni, work functions were 0.25 to 1.0 eV too low, and Fe's mean surface energy matched measurement; other magnets' are untested."}, "notes": ["Those differ slightly, which adds to the error of any difference between the runs, and can by itself fail a check.", "The slab was started in the crystal's magnetic order, and no other was tried at the face.", "The surface stress is rough: in our test on one face of a metal, it went from 0.8 to 1.9 N/m with the mesh and the thickness.", "The moments are sizes, for each element's outermost atoms, however deep those lie. Each is within a sphere whose radius is about 0.4 of its atom's shortest bond, so a change in that bond at the face changes the value by that alone.", "The cut breaks 45.4 Ta–Co (2.75 to 2.82 Å), 15.1 Co–Co (2.40 Å) and 5.0 Ta–Ta (2.98 Å) bonds per nm², for the two new faces together.", "The slab's two sides differ, so its energy and stress are their means, and any pair of numbers is in the order of the terminations.", "The slab is bare and stoichiometric. A learned potential (PET-OMat) chose its cut and starting positions, from which r²SCAN relaxed it, with its middle held. A reconstruction may have been missed, and no other thickness was tried.", "The values leave out spin–orbit coupling.", "The remaining notes are on the crystal's structure and ground state.", "r²SCAN puts the magnetic metals Cr, Fe and Co too low in energy beside many of their compounds, so one that has been made can seem unstable, most of all where that element is among its competing phases.", "r²SCAN can give a metal moments that are too large, or that the real one lacks, and can choose the wrong order."], "caution": "The crystal's structure or ground state is in some doubt; see the notes after the results.", "values": {"mean_surface_energy_J_per_m2": 2.87, "work_function_eV": [4.88, 4.39], "mean_tensile_surface_stress_averaged_over_directions_N_per_m": 1.8, "outer_atoms_move_out_from_slab_middle_A": [{"Co": -0.11}, {"Ta": -0.23}], "moment_within_spheres_of_topmost_atoms_μB": [{"Co": 1.71}, {"Co": 1.47}], "their_moment_within_spheres_in_the_crystal_μB": [{"Co": 1.61}, {"Co": 1.7}]}, "structure": {"cell": {"a": 4.784, "c": 7.766}, "sites": [["Ta", "4f", "1/3", "2/3", 0.0584], ["Co", "2a", 0, 0, 0], ["Co", "6h", 0.8297, 0.6594, 0.25]], "relaxed_in": "r²SCAN", "starting_structure": "a calculated one from the Materials Project", "slab": {"atoms": 24, "thickness_A": 15.5, "surface_cell": {"a": 4.78, "b": 4.78, "gamma": 120.0}}}, "ground_state": {"method": "r²SCAN", "program": "dft", "energy_above_hull_meV_per_atom": 38, "magnetic_order": "ferromagnetic", "kind_of_order_is_decided_in_this_method": false}, "notes_on_the_results": {"notes": ["The remaining notes are on the crystal's structure and ground state.", "Another structure of this formula, one built by analogy in space group I4/mmm, lies 16 meV per atom below the crystal.", "The magnetic order is undecided, since the lowest states are too close to rank with confidence."]}, "run_times": {"this_property": ["The learned potential PET-OMat, first guess at the structure, which DFT may not use (12 atoms): 8 s on 4 vCPUs (Intel Xeon).", "The learned potential PET-OMat, screening and relaxations of candidate slabs, 3 runs (at most 96 atoms): from 54 s (1 face) to 5.2 min (12 faces) on 16 vCPUs, summing to 8.3 min.", "r²SCAN relaxation in a fixed cell, 5 runs (spin-polarised, cell with vacuum): from 86 s (24 atoms, 64 k-points, 7 steps) to 13 min (72 atoms, 16 k-points, 7 steps) on 16 vCPUs (AMD EPYC), summing to 34 min.", "r²SCAN single point, 8 runs (spin-polarised): from 14 s (12 atoms, 1,296 k-points) to 5.6 min (36 atoms, 72 k-points, cell with vacuum) on 16 vCPUs (AMD EPYC), summing to 18 min.", "r²SCAN single point (72 atoms, 36 k-points, spin-polarised, cell with vacuum): 7.0 min on 32 vCPUs (AMD EPYC).", "r²SCAN single point (72 atoms, 48 k-points, spin-polarised, cell with vacuum): 34 min on 32 vCPUs (AMD EPYC).", "Together these used 38 vCPU-hours.", "These runs were for 5 cuts of its faces together."]}}